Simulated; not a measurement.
{"property": "how strain changes a point defect's energies", "host": "L1₂ Al3Sc", "formula": "Al3Sc", "defect": "Ge on a site of Al", "symbol": "Ge_Al", "method": "Plane-wave PAW DFT, in a supercell of 108 sites with 6×6×6 k-points, Methfessel–Paxton smearing of 0.2 eV and the defect's own symmetry, at 0 K and without vibrations, dispersion or spin–orbit coupling. It started on that site and was rattled and relaxed, and no other site was searched. PBEsol relaxed the atoms to 0.005 eV/Å without strain, and to 0.01 at each strain of the series. r²SCAN and RPBE each moved the atoms again, without strain. Each method has its own lattice and elastic constants, and its cutoff's middle is 390 eV in PBEsol, 450 eV in r²SCAN and 390 eV in RPBE. Each relaxed cell was searched for lower electronic states of that symmetry. A strained one starts from the unstrained structure and magnetic order, so another form may come lower under strain. Dipoles come from the stress less the perfect supercell's, averaged over the defect's own symmetry.", "known_error": "On about 4×4×4 k-points the main method (PBEsol, or RPBE in Fe, Co and Ni) missed 63 measured volumes of solutes and vacancies in elemental metals by just over 25% of their mean size on average, with every clear sign right, which narrowly fails a mark that was set beforehand. It was worst in iron and for both vacancies that were checked, whose contractions came out about twice the measured ones. No compound was checked. The series' departures from straight lines depend on the k-mesh, and are unsure.", "definitions": "Strain and stress are positive in tension. The conventional cell's a lies along x and its b in the plane of x and y, and tensors are listed as xx, yy, zz, yz, xz and xy. The elastic dipole is minus the formation energy's slope in the strain, with the atoms' chemical potentials fixed. The relaxation volume is that energy's slope in the pressure, where 1 Å³ is 6.24 meV/GPa. It's the crystal's change of volume at a fixed number of sites. An atom's listed neighbours are only its nearest, and may leave out bonds that are over about a tenth longer. Under biaxial strain the crystal is a film on the named plane with a free face, and under uniaxial stress a bar along the named direction with free sides, both by linear elasticity. Slopes are for the printed orientation under each equivalent plane or direction. The series takes at each sign the one that lowers the energy most, as if the defect could turn.", "notes": [], "host_crystal": {"space_group": "Pm-3m", "a_b_c_Å": {"PBEsol": [4.071, 4.071, 4.071], "r²SCAN": [4.086, 4.086, 4.086], "RPBE": [4.138, 4.138, 4.138]}, "volume_per_atom_Å3": {"PBEsol": 16.87, "r²SCAN": 17.06, "RPBE": 17.71}, "bulk_modulus_GPa": {"PBEsol": 92, "r²SCAN": 94, "RPBE": 83}, "elastic_constants_in_PBEsol_GPa": {"C11": 192, "C12": 42, "C44": 78}}, "structure_in_PBEsol": {"point_group_within_0.04_Å": "4/mmm", "in_words": "One Ge has 4 Sc at 2.83 Å and 8 Al at 2.91 Å, and lies on a site of Al, which in the perfect crystal has 12 neighbours at a mean 2.88 Å.", "nearest_atoms_Å": ["Ge 0.00 0.00 0.00", "Sc 0.00 -2.00 -2.00", "Sc 0.00 -2.00 2.00", "Sc 0.00 2.00 -2.00", "Sc 0.00 2.00 2.00", "Al 2.07 -2.05 0.00", "Al 2.07 0.00 -2.05", "Al 2.07 0.00 2.05", "Al -2.07 -2.05 0.00", "Al -2.07 0.00 -2.05", "Al 2.07 2.05 0.00", "Al -2.07 0.00 2.05", "Al -2.07 2.05 0.00"]}, "Bader_charges_and_volumes_in_PBEsol": "Ge -1.33 e and 23.5 Å³; the perfect host's Al -0.36 e and 18.4 Å³; the perfect host's Sc +1.09 e and 12.2 Å³", "elastic_dipole_eV": {"PBEsol": [0.5, -1.0, -1.0, 0.0, 0.0, 0.0], "r²SCAN": [0.4, -1.0, -1.0, 0.0, 0.0, 0.0], "RPBE": [1.1, -0.4, -0.4, 0.0, 0.0, 0.0]}, "relaxation_volume_Å3": {"PBEsol": -0.8, "r²SCAN": -0.9, "RPBE": 0.2}, "slopes_of_the_formation_energy": {"meV_per_%_of_biaxial_strain": {"(0 0 1), (0 1 0)": {"PBEsol": 1, "r²SCAN": 1, "RPBE": -9}, "(1 0 0)": {"PBEsol": 21, "r²SCAN": 21, "RPBE": 14}}, "meV_per_%_of_strain_under_uniaxial_stress": {"[1 0 0]": {"PBEsol": -8, "r²SCAN": -8, "RPBE": -13}, "[0 1 0], [0 0 1]": {"PBEsol": 9, "r²SCAN": 9, "RPBE": 6}}}, "agreement_of_the_methods": "Each of the defect's volumes and slopes has 3 methods. Of the 5 that aren't close to zero, they differ on the sign of 2 (the volume of the defect and the biaxial slope for the defect on (0 0 1)), and their range is a median 40% of the largest size.", "series_in_PBEsol": {"hydrostatic_pressure": {"volume_change_%": [-1.5, 0.0, 1.5], "pressure_GPa": [1.42, 0.0, -1.33], "defect": {"change_in_formation_energy_meV": [-8, 0, 6], "mean_distance_from_Ge_to_its_4_nearest_Sc_Å": [2.814, 2.828, 2.842]}}, "biaxial_strain_on_(0 0 1)_unless_another_is_named": {"strain_%": [-2.0, -1.0, 0.0, 1.0, 2.0], "stress_GPa": [-4.75, -2.26, 0.0, 2.05, 3.88], "volume_change_per_unit_strain": 1.56, "defect": {"plane": ["(1 0 0)", "(1 0 0)", null, "(0 0 1)", "(0 0 1)"], "change_in_formation_energy_meV": [-54, -24, 0, -4, -14], "mean_distance_from_Ge_to_its_4_nearest_Sc_Å": [2.77, 2.8, 2.828, 2.832, 2.836]}}, "uniaxial_stress_along_[1 0 0]_unless_another_is_named": {"strain_%": [-1.0, 0.0, 1.0], "stress_GPa": [-1.79, 0.0, 1.74], "volume_change_per_unit_strain": 0.64, "defect": {"direction": ["[0 1 0]", null, "[1 0 0]"], "change_in_formation_energy_meV": [-10, 0, -11], "mean_distance_from_Ge_to_its_4_nearest_Sc_Å": [2.816, 2.828, 2.819]}}}, "run_times": ["PBEsol relaxation, in the DFT code (108 atoms): 15 s on 32 vCPUs (AMD EPYC).", "PBEsol relaxation and search for lower states of the perfect supercell, in the DFT code (108 atoms): 32 s on 32 vCPUs (AMD EPYC).", "PBEsol relaxation and search for lower states, in the DFT code (108 atoms): 77 s on 32 vCPUs (AMD EPYC).", "PBEsol relaxations and searches for lower states under strain of the perfect supercell, in the DFT code, 5 runs (108 atoms): 64 to 221 s each on 32 vCPUs (AMD EPYC).", "PBEsol relaxations and searches for lower states under strain, in the DFT code, 3 runs (108 atoms): 163 to 527 s each on 32 vCPUs (AMD EPYC, Intel Xeon).", "r²SCAN relaxation and search for lower states of the perfect supercell, in the DFT code (108 atoms): 53 s on 32 vCPUs (AMD EPYC).", "r²SCAN relaxation and search for lower states, in the DFT code (108 atoms): 136 s on 32 vCPUs (AMD EPYC).", "RPBE relaxation and search for lower states of the perfect supercell, in the DFT code (108 atoms): 46 s on 32 vCPUs (AMD EPYC).", "RPBE relaxation and search for lower states, in the DFT code (108 atoms): 106 s on 32 vCPUs (Intel Xeon)."]}